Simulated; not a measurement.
{"formula": "Ca2TiRh5B2", "space_group": "P4/mbm", "property": "plasma frequency and Fermi velocity", "method": {"name": "r²SCAN", "program": "The DFT code and BoltzTraP2 26.3.1", "known_error": "In our tests on 28 metals, its plasma frequencies missed the measured ones by 13% in the median and were mostly too high, most of all in the magnets Fe and FeSn, at 1.7 and 2.6 times the measured."}, "notes": ["BoltzTraP2 interpolated the bands from 525 irreducible k-points. The sums over the Fermi surface are at 300 K, without spin–orbit coupling. The plasma frequency is Drude's, unscreened. All electrons are taken to have one mean free path λ, which isn't calculated. Correlations that make electrons heavier are left out."], "structure": {"cell": {"a": 9.693, "c": 2.995}, "sites": [["Ca", "4g", 0.1765, 0.6765, 0], ["Ti", "2a", 0, 0, 0], ["Rh", "2c", 0, 0.5, 0.5], ["Rh", "8j", 0.0691, 0.2202, 0.5], ["B", "4g", 0.378, 0.878, 0]], "relaxed_in": "r²SCAN", "starting_structure": "a calculated one from the Alexandria database"}, "values": {"plasma_frequency_eV": 3.31, "rms_fermi_velocity_1e5_m_per_s": 4.62, "resistivity_times_mean_free_path_1e-16_ohm_m2": 22.4, "lowest_plasma_frequency_eV": 3.24, "highest_plasma_frequency_eV": 3.45, "resistivity_times_mean_free_path_along_best_axis_1e-16_ohm_m2": 19.4, "resistivity_times_mean_free_path_along_worst_axis_1e-16_ohm_m2": 24.2}, "ground_state": {"method": "r²SCAN", "program": "dft", "energy_above_hull_meV_per_atom": 18, "magnetic_order": "none"}, "notes_on_the_results": {"notes": ["The plasma frequency is 3.24 eV in the ab plane and 3.45 along c, with a root mean square of 3.31. On their own k-mesh, these sums have 0.28 states per eV and atom at the Fermi level.", "The resistivity times λ is 24.2 × 10⁻¹⁶ Ω m² in the ab plane and 19.4 along c, with a harmonic mean of 22.4."]}, "run_times": {"this_property": ["r²SCAN single point with band energies, 7 runs (20 atoms, 144 k-points): from 13 s (bands at 42 k-points) to 92 s (bands at 210 k-points) on 16 vCPUs, summing to 5.7 min.", "BoltzTraP2, band interpolation and Boltzmann transport, 4 runs (20 atoms, 12 bands): from 4 s (42 irreducible k-points) to 9 s (525 irreducible k-points) on 4 vCPUs (AMD EPYC), summing to 24 s.", "Together these used 93 vCPU-minutes."]}}